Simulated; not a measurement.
{"formula": "Mg3Rh4As", "space_group": "I4/mmm", "property": "orbital make-up of the electronic states", "method": {"name": "r²SCAN, with Löwdin's projections of the states", "program": "our DFT code", "known_error": "In our tests on 61 crystals, our DFT code and VASP agreed within 0.05 eV on a centre and 1 point on a share nine times in ten, but another choice of orbitals often changes a share by 10 to 60% of itself, and typically moves a centre by 0.1 eV, or by 0.3 for an early metal's d and 0.7 for a metal's p."}, "notes": ["Our DFT code projects the states on free atoms' orbitals, made orthogonal by Löwdin's method, and our own script averages over energy, so counts and shares are approximate.", "A shell's centre is the mean energy of the middle 80% of its filled states, over all its element's atoms, and its marks are the means around their 10% and 90% points. Its count includes its share of the bonds, so a formally empty shell has one too.", "Energies are from the Fermi level, and states are counted down to −12 eV, or −17 for As 4s and As 4p. A shell may have gaps between its marks, so its centre is a mean and needn't be a level. Weight in a distant band can pull a mark far out, and the centre too.", "Densities of states are of both spins, and are converged to about 5%, except beside narrow peaks and in dips. Those at the Fermi level are averaged over about 0.1 eV, so beside a steep edge they take in its tail.", "The rest of the states lies in shells that aren't named, such as most elements' outer s, or in no orbital, as between the atoms. Most metals' empty p shells aren't projected on, so their neighbours' counts and shares take in part of that weight."], "structure": {"cell": {"a": 4.309, "c": 12.298}, "sites": [["Mg", "2a", 0, 0, 0], ["Mg", "4e", 0, 0, 0.2474], ["Rh", "8g", 0, 0.5, 0.1184], ["As", "2b", 0, 0, 0.5]], "relaxed_in": "r²SCAN", "starting_structure": "a calculated one from the Alexandria database"}, "values": {"filled_shells": {"Rh 4d": {"electrons_per_atom": 8.7, "centre_eV": -2.5, "lower_mark_eV": -4.5, "upper_mark_eV": -1.1}, "As 4s": {"electrons_per_atom": 1.6, "centre_eV": -12.6, "lower_mark_eV": -13.0, "upper_mark_eV": -7.2}, "As 4p": {"electrons_per_atom": 3.6, "centre_eV": -5.31, "lower_mark_eV": -6.8, "upper_mark_eV": -1.8}}, "states_at_the_fermi_level_per_eV_per_atom": 0.2, "mean_states_per_eV_per_atom_in_ranges_from_the_fermi_level": {"−1.5 to 0 eV": 0.7, "−0.3 to 0 eV": 0.23, "0 to 0.3 eV": 0.17, "0 to 1.5 eV": 0.39}, "shares_at_the_fermi_level_percent": {"Rh 4d": 70, "As 4p": 9, "As 4s": 1, "the rest": 20}, "states_at_the_fermi_level_per_eV_per_atom_of_its_element": {"Rh 4d": 0.29, "As 4s": 0.019, "As 4p": 0.14}}, "ground_state": {"method": "r²SCAN", "program": "our DFT code", "energy_above_hull_meV_per_atom": 3, "magnetic_order": "none"}, "notes_on_the_results": {"notes": ["Within 1.5 eV of the Fermi level the density of states, per eV and atom and averaged over about 0.1 eV, is highest (1.73) at the lower end of that range. Within 1.5 eV of the Fermi level it is lowest (0.16) at +0.15 eV."]}, "run_times": {"this_property": ["Our DFT code, r²SCAN single point with density of states (8 atoms, 9×9×9 k-mesh, 16×16×16 k-mesh for the density of states): 14 s on 16 vCPUs (AMD EPYC)."]}}